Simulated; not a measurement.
{"series": "Loss of iPr-amd from M(NMe2)3(iPr-amd) as a radical, in the gas", "what_changes": "the central atom, M", "about": "These values are gathered from the members' own records, and the series may have further members that aren't given here. A pair of members is compared in the methods that have both. The methods disagree on it if two put it in opposite orders, each by more than any stated margin, and it's otherwise too close to tell if one is within that margin. Signs are counted likewise. A percentage is null where the mean size is within the margin. Agreement between methods doesn't show that they're right.", "quantities": [{"quantity": "the reaction's enthalpy at 298 K, in kJ/mol", "methods_and_checks": [{"for": ["Ti(NMe2)3(iPr-amd)", "Zr(NMe2)3(iPr-amd)", "Hf(NMe2)3(iPr-amd)"], "about": "Single points, in Gaussian bases, on PBE0-D3(BJ) structures, with shared vibrational and spin–orbit terms. CCSD(T) is in a triple-zeta basis, with MP2's correction to quadruple zeta. A member may never have been made. The check that follows covers only the members that are marked as within it. On 30 measured transition metals' bond enthalpies (nearly all to F, Cl or methyl, and none of them to Zr or Hf), ωB97M-V is off by a mean of 18 kJ/mol (4.8%), and passes the marks that were set beforehand."}, {"for": ["Si(NMe2)3(iPr-amd)"], "about": "Single points, in Gaussian bases, on PBE0-D3(BJ) structures, with shared vibrational and spin–orbit terms. CCSD(T) is in a triple-zeta basis, with MP2's correction to quadruple zeta. A member may never have been made. The check that follows covers only the members that are marked as within it. On 36 measured main-group bond enthalpies (nearly all to H, halogens or alkyls, and none of them to Ga or In), ωB97M-V is off by a mean of 10 kJ/mol (3.1%), and passes the marks that were set beforehand."}], "members": [{"member": "Ti(NMe2)3(iPr-amd)", "ωB97M-V": 370.7, "PBE0-D3(BJ)": 366.6, "r²SCAN-D4": 371.9, "ωB97M(2)": 399.9}, {"member": "Zr(NMe2)3(iPr-amd)", "ωB97M-V": 461.6, "PBE0-D3(BJ)": 438.0, "r²SCAN-D4": 421.6, "ωB97M(2)": 462.3}, {"member": "Hf(NMe2)3(iPr-amd)", "ωB97M-V": 488.9, "PBE0-D3(BJ)": 461.6, "r²SCAN-D4": 446.9, "ωB97M(2)": 491.5}, {"member": "Si(NMe2)3(iPr-amd)", "ωB97M-V": 415.6, "PBE0-D3(BJ)": 380.8, "r²SCAN-D4": 361.8, "ωB97M(2)": 410.5}], "agreement": {"margin": 4.0, "all methods": {"on_each_member's_sign": {"agree": 4, "disagree": 0}, "on_each_pair's_order": {"agree": 5, "disagree": 1}}, "PBE0-D3(BJ) against ωB97M-V": {"on_each_member's_sign": {"agree": 4, "disagree": 0}, "on_each_pair's_order": {"agree": 6, "disagree": 0}, "mean_difference": -22.4, "mean_absolute_difference_as_percent_of_the_mean_size": 5.2, "mean_absolute_difference_in_changes_between_members_as_percent_of_their_mean_size": 23.9}, "r²SCAN-D4 against ωB97M-V": {"on_each_member's_sign": {"agree": 4, "disagree": 0}, "on_each_pair's_order": {"agree": 5, "disagree": 1}, "mean_difference": -33.7, "mean_absolute_difference_as_percent_of_the_mean_size": 7.9, "mean_absolute_difference_in_changes_between_members_as_percent_of_their_mean_size": 41.7}, "ωB97M(2) against ωB97M-V": {"on_each_member's_sign": {"agree": 4, "disagree": 0}, "on_each_pair's_order": {"agree": 6, "disagree": 0}, "mean_difference": 6.85, "mean_absolute_difference_as_percent_of_the_mean_size": 2.2, "mean_absolute_difference_in_changes_between_members_as_percent_of_their_mean_size": 26.2}}}]}